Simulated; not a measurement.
{"formula": "TiTa4Nb3", "space_group": "Pmmm", "property": "magnetic ground state among collinear orders", "method": {"name": "r²SCAN", "program": "dft", "known_error": "On metals with no moment on V to Ni or in an f shell in our tests, it told rightly whether a magnet has a net moment or is an antiferromagnet in 4 of 7, gave moments to 7 of 18 that have no magnetic order, and made weak magnets' moments several times too large. Its competing phases and elements may have used any of our builds. Put on one zero, their energies agreed within 0.13 meV per atom in nine of ten, but about one magnetic run in fifty ended in another state."}, "notes": ["The moments are spins alone, and a site's is that within a sphere whose radius is about 0.4 of its atom's shortest bond.", "A label such as Nb2 counts that element's sites, in the structure's order.", "The values with spin–orbit coupling rest on a further run, with no atom moved and the spins started along c. All the others leave it out."], "caution": "Some of these results are doubtful; see the notes after them.", "structure": {"cell": {"a": 3.305, "b": 4.658, "c": 9.301}, "sites": [["Ti", "1a", 0, 0, 0], ["Ta", "1f", 0.5, 0.5, 0], ["Ta", "1h", 0.5, 0.5, 0.5], ["Ta", "2s", 0.5, 0, 0.2526], ["Nb", "1c", 0, 0, 0.5], ["Nb", "2r", 0, 0.5, 0.2452]], "relaxed_in": "r²SCAN", "starting_structure": "a calculated one from the Alexandria database"}, "values": {"magnetic_order": "antiferromagnetic", "kind_of_order_is_decided_in_this_method": false, "net_moment_μB_per_formula_unit": 0.0, "site_moments_μB": {"Ti": [0.43, -0.43], "Nb2": [0.08, -0.08]}, "with_spin_orbit": {"sizes_of_spin_moments_μB": {"Ti": 0.49}}, "without_it_on_the_same_k_points": {"sizes_of_spin_moments_μB": {"Ti": 0.48}}, "list_of_orders": [{"order": "spins opposed in all of the Ti–Ti pairs at 3.32 Å and half at 9.27 Å", "energy_meV_per_magnetic_atom": -4.9}, {"order": "the ground state's order (spins opposed in all of the Ti–Ti pairs at 3.32 Å and none at 9.27 Å)", "energy_meV_per_magnetic_atom": -3.8}, {"order": "no moments", "energy_meV_per_magnetic_atom": 0}]}, "ground_state": {"method": "r²SCAN", "program": "dft", "energy_above_hull_meV_per_atom": 31}, "notes_on_the_results": {"notes": ["By their coarse meshes of k-points, the list's energies can be several meV off.", "The magnetic order is undecided, since the lowest states are too close to rank with confidence. The values are for one of them. Spins are opposed in all of the Ti–Ti pairs at 3.30 Å and in none at 4.66 Å. The spins form alternating (100) layers, 3.3 Å apart. Only some starts reach its moments, and DFT often gives such a metal moments that the real one lacks, so this one's may not be real.", "This is the lowest state found from 12 collinear starts. The list's distances and energies, per Ti, are from rougher runs with fewer k-points, on the structure relaxed from parallel spins. With the two compared states relaxed and with the full k-points, this state lies 3.3 meV per Ti below the state without moments. The order that is lowest in the list ends 2.5 meV per Ti above this one."]}}